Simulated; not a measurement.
{"formula": "B6P", "space_group": "R-3m", "property": "an insulator's gap by GW with its levels iterated, and r²SCAN's screening held", "method": {"name": "evGW₀, starting from the crystal as relaxed in r²SCAN", "program": "VASP 6.6.1; our DFT code", "as_run": ["evGW₀, by VASP on top of our DFT code's G₀W₀, on the structure that r²SCAN relaxed in our DFT code, without spin–orbit coupling or phonons. The levels in G are iterated, while the orbitals and the screening stay r²SCAN's."], "by_quantity": ["band gap, least direct gap: evGW₀"], "in_general": "The quasiparticle levels are put back into the Green's function until they reproduce themselves, while the orbitals and the screening stay r²SCAN's. That suits s and p semiconductors, and fails where r²SCAN's bands are poor. Spin–orbit coupling and phonons are left out. On nine simple solids it missed measured gaps, with phonons' effect removed, by 0.1 eV on average and 0.4 at worst. Our DFT code calculates the first step and VASP the further cycles. Our own scripts extrapolate the first step in plane waves and k-points, add the cycles' change, and interpolate onto denser bands."}, "notes": ["evGW₀, by VASP on top of our DFT code's G₀W₀, on the structure that r²SCAN relaxed in our DFT code, without spin–orbit coupling or phonons. The levels in G are iterated, while the orbitals and the screening stay r²SCAN's."], "structure": {"cell": {"a": 5.98, "c": 11.829}, "sites": [["B", "18h", 0.1046, 0.8954, 0.3826], ["B", "18h", 0.1555, 0.8445, 0.5284], ["P", "6c", 0, 0, 0.0949]], "relaxed_in": "r²SCAN", "starting_structure": "a calculated one from the Materials Project"}, "values": {"band_gap_by_evGW₀_in_eV": 3.44, "least_direct_gap_by_evGW₀_in_eV": 3.74}, "notes_on_the_results": {"notes": ["Band gap by evGW₀: 3.44 eV, indirect, from the zone-boundary point k = (0, 0, 1.5) to the zone-boundary point k = (0.5, 0, 0.5). The least direct gap is 3.74 eV, at the zone-boundary point k = (0.5, 0, 0.5). Here k is in the reciprocal axes of the conventional cell.", "Between the two edge states r²SCAN gives a gap of 2.67 eV, one step of GW from it gives 3.36 and evGW₀ gives 3.44.", "One step keeps only the share Z of the correction, 0.80 at the top and 0.81 at the bottom, and iterating the levels restores part of the rest.", "Convergence: the first step is our DFT code's, extrapolated in its k-mesh and basis, with a remainder that is fitted to higher cutoffs in small cells. What the cycles add to it is VASP's, on 32 k-points with the screening cut off at 100 eV. The numerical error is about ±0.09 eV, its largest part from the first step's extrapolations."], "on_the_method": {"caveats": ["The numerical error is about ±0.09 eV, its largest part from the first step's extrapolations."], "uncertainty_of_the_calculation": {"band gap": "0.09 eV"}}}, "run_times": {"this_calculation": ["Our DFT code, G₀W₀@r²SCAN quasiparticle energies with their ground state, 5 runs (14 atoms): from 4 s (4 k-points, 300 bands, 100 eV screening cutoff) to 12 s (4×4×4 k-mesh, 300 bands, 100 eV screening cutoff) on 4 vCPUs (AMD EPYC), summing to 40 s.", "Our DFT code, G₀W₀@r²SCAN quasiparticle energies with their ground state (14 atoms, 4 k-points, 2,241 bands, 400 eV screening cutoff): 13 s on 16 vCPUs (AMD EPYC).", "Our DFT code, r²SCAN single point with band energies (14 atoms, 80 k-points, bands at 8 k-points): 3 s on 4 vCPUs (AMD EPYC)."]}}